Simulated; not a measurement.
{"formula": "Hf6Zn7", "space_group": "R-3m", "property": "magnetic moments under pressure", "method": {"name": "r²SCAN, from cells of slightly less and more volume with the shape and atoms relaxed, at 0 K", "program": "dft", "known_error": "In our tests of r²SCAN on three strongly magnetic metals, the net moment's fall with pressure was within 12% of the measured one in two of them, but three times too small in YFe₂, and in 29 crystals whose d ln m/d ln V was 1 or more, another meta-GGA found no magnetic order in half, and typically differed by a factor of two in the rest."}, "notes": ["The values leave out spin–orbit coupling.", "The remaining notes are on the crystal's structure and ground state.", "r²SCAN can give a metal moments that are too large, or that the real one lacks, and can choose the wrong order."], "structure": {"cell": {"a": 5.201, "c": 28.771}, "sites": [["Hf", "6c", 0, 0, 0.1658], ["Hf", "6c", 0, 0, 0.3492], ["Hf", "6c", 0, 0, 0.4528], ["Zn", "3a", 0, 0, 0], ["Zn", "18h", 0.1645, 0.8355, 0.7404]], "relaxed_in": "r²SCAN", "starting_structure": "a calculated one from the Open Quantum Materials Database"}, "values": {"log_moment_slope_with_log_volume": 0.68, "hydrostatic_bulk_modulus_GPa": 118}, "ground_state": {"method": "r²SCAN", "program": "dft", "energy_above_hull_meV_per_atom": 0, "magnetic_order": "antiferromagnetic"}, "notes_on_the_results": {"notes": ["With 2% less and more volume (steps of 0.02 in ln V), and the shape and atoms relaxed, in the same magnetic order, the pressure changes by +2.45 and −2.26 GPa, which is a bulk modulus of 118 GPa. Each 1% of volume changes a by 0.32% and c by 0.36%.", "The integral of the spin density's size, which is 0.24 μB per atom, changes by −1.42% when squeezed and by +1.29% when stretched, so d ln m/d ln V is 0.68."]}, "run_times": {"this_property": ["r²SCAN relaxation in a fixed cell, 5 runs (26 atoms, 200 k-points, spin-polarised): from 47 s (1 step) to 74 s (3 steps) on 16 vCPUs (Intel Xeon), summing to 4.6 min."]}}